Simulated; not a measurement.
{"formula": "Ba2Mg12Ag5", "space_group": "R-3m", "property": "plasma frequency and Fermi velocity", "method": {"name": "r²SCAN", "program": "The DFT code and BoltzTraP2 26.3.1", "known_error": "In our tests on 28 metals, its plasma frequencies missed the measured ones by 13% in the median and were mostly too high, most of all in the magnets Fe and FeSn, at 1.7 and 2.6 times the measured."}, "notes": ["BoltzTraP2 interpolated the bands from 2891 irreducible k-points. The sums over the Fermi surface are at 300 K, without spin–orbit coupling. The plasma frequency is Drude's, unscreened. All electrons are taken to have one mean free path λ, which isn't calculated. Correlations that make electrons heavier are left out."], "structure": {"cell": {"a": 10.292, "c": 14.775}, "sites": [["Ba", "6c", 0, 0, 0.3559], ["Mg", "18f", 0.2846, 0, 0], ["Mg", "18h", 0.1478, 0.8522, 0.1843], ["Ag", "6c", 0, 0, 0.0972], ["Ag", "9d", 0.5, 0, 0.5]], "relaxed_in": "r²SCAN", "starting_structure": "a calculated one from the Alexandria database"}, "values": {"plasma_frequency_eV": 3.41, "rms_fermi_velocity_1e5_m_per_s": 4.75, "resistivity_times_mean_free_path_1e-16_ohm_m2": 22.6, "lowest_plasma_frequency_eV": 3.08, "highest_plasma_frequency_eV": 3.98, "resistivity_times_mean_free_path_along_best_axis_1e-16_ohm_m2": 17.5, "resistivity_times_mean_free_path_along_worst_axis_1e-16_ohm_m2": 26.4}, "ground_state": {"method": "r²SCAN", "program": "dft", "energy_above_hull_meV_per_atom": 45, "magnetic_order": "none"}, "notes_on_the_results": {"notes": ["The plasma frequency is 3.08 eV in the ab plane and 3.98 along c, with a root mean square of 3.41. On their own k-mesh, these sums have 0.47 states per eV and atom at the Fermi level.", "The resistivity times λ is 26.4 × 10⁻¹⁶ Ω m² in the ab plane and 17.5 along c, with a harmonic mean of 22.6."]}, "run_times": {"this_property": ["r²SCAN single point with band energies, 13 runs (19 atoms, 108 k-points): from 8 s (bands at 26 k-points) to 2.7 min (bands at 320 k-points) on 16 vCPUs, summing to 13 min.", "BoltzTraP2, band interpolation and Boltzmann transport, 6 runs (19 atoms, 9 bands): from 2 s (26 irreducible k-points) to 51 s (2,891 irreducible k-points) on 4 vCPUs (Intel Xeon), summing to 71 s.", "Together these used 3.5 vCPU-hours."]}}